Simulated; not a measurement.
{"formula": "Sc4Mo2C3S3", "space_group": "C2/c", "property": "plasma frequency and Fermi velocity", "method": {"name": "r²SCAN", "program": "The DFT code and BoltzTraP2 26.3.1", "known_error": "In our tests on 28 metals, its plasma frequencies missed the measured ones by 13% in the median and were mostly too high, most of all in the magnets Fe and FeSn, at 1.7 and 2.6 times the measured."}, "notes": ["BoltzTraP2 interpolated the bands from 3944 irreducible k-points. The sums over the Fermi surface are at 300 K, without spin–orbit coupling. The plasma frequency is Drude's, unscreened. All electrons are taken to have one mean free path λ, which isn't calculated. Correlations that make electrons heavier are left out."], "caution": "Some of these results are doubtful; see the notes after them.", "structure": {"cell": {"a": 9.98, "b": 5.799, "c": 12.124, "beta": 105.55}, "sites": [["Sc", "8f", 0.119, 0.0737, 0.1062], ["Sc", "8f", 0.2102, 0.088, 0.3936], ["Mo", "8f", 0.0638, 0.4093, 0.9158], ["C", "4c", 0.25, 0.25, 0], ["C", "8f", 0.0796, 0.2608, 0.4999], ["S", "4e", 0, 0.8922, 0.25], ["S", "8f", 0.1585, 0.4255, 0.2511]], "relaxed_in": "r²SCAN", "starting_structure": "a calculated one from the Open Quantum Materials Database"}, "values": {"plasma_frequency_eV": 1.01, "rms_fermi_velocity_1e5_m_per_s": 2.58, "resistivity_times_mean_free_path_1e-16_ohm_m2": 131, "lowest_plasma_frequency_eV": 0.55, "highest_plasma_frequency_eV": 1.39, "resistivity_times_mean_free_path_along_best_axis_1e-16_ohm_m2": 74.6, "resistivity_times_mean_free_path_along_worst_axis_1e-16_ohm_m2": 351}, "ground_state": {"method": "r²SCAN", "program": "dft", "energy_above_hull_meV_per_atom": 70, "magnetic_order": "none"}, "notes_on_the_results": {"notes": ["The plasma frequency is 1.39 eV at 3° from a, 0.91 along b and 0.55 at 3° from the normal to the ab plane, with a root mean square of 1.01. On their own k-mesh, these sums have 0.083 states per eV and atom at the Fermi level.", "The resistivity times λ is 74.6 × 10⁻¹⁶ Ω m² at 3° from a, 149 along b and 351 at 3° from the normal to the ab plane, with a harmonic mean of 131.", "In this method it has few carriers, whose number rests on a slight overlap of the bands, so these figures are only rough.", "The remaining notes are on the crystal's structure and ground state.", "The ground state's bands, in r²SCAN, touch or overlap only slightly, and that functional can close a real gap."]}, "run_times": {"this_property": ["r²SCAN single point with band energies, 13 runs (24 atoms, 144 k-points): from 17 s (bands at 72 k-points) to 1.8 min (bands at 986 k-points) on 16 vCPUs, summing to 12 min.", "BoltzTraP2, band interpolation and Boltzmann transport, 4 runs (24 atoms, 7 bands): from 2 s (72 irreducible k-points) to 10 s (1,392 irreducible k-points) on 4 vCPUs (AMD EPYC), summing to 19 s.", "BoltzTraP2, band interpolation and Boltzmann transport (24 atoms, 7 bands, 3,944 irreducible k-points): 38 s on 32 vCPUs (Intel Xeon).", "Together these used 3.5 vCPU-hours."]}}